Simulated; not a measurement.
{"formula": "Ba2Pd4GaSn", "space_group": "P-3m1", "property": "Bader charges", "method": {"name": "r²SCAN, with Bader's analysis of the density", "program": "our DFT code", "known_error": "In our tests on over 100 crystals, our DFT code's and VASP's mean charges of an element differed by 0.01 e in the median, and by about 0.3 e at most, in perchlorates, where our DFT code's match a calculation with all the electrons."}, "notes": ["A Bader charge is not an oxidation state: in a salt it's usually smaller, and in an alloy it also counts how the atoms share the space.", "Our own script averages the atoms' charges, and gives any maximum of the density on a bond between two like atoms of a non-metal or metalloid to those atoms.", "Electrons between the atoms, as in an electride, count as an atom's unless the density has a maximum there.", "The values leave out spin–orbit coupling."], "structure": {"cell": {"a": 4.537, "c": 11.197}, "sites": [["Ba", "2d", "1/3", "2/3", 0.2459], ["Pd", "2d", "1/3", "2/3", 0.5468], ["Pd", "2d", "1/3", "2/3", 0.9615], ["Ga", "1a", 0, 0, 0], ["Sn", "1b", 0, 0, 0.5]], "relaxed_in": "r²SCAN", "starting_structure": "a calculated one from the Open Quantum Materials Database"}, "values": {"mean_charges_e": {"Ba": 1.28, "Pd": -0.72, "Ga": 0.15, "Sn": 0.17}, "mean_basin_volumes_Å3": {"Ba": 29.0, "Pd": 23.9, "Ga": 20.8, "Sn": 25.3}}, "ground_state": {"method": "r²SCAN", "program": "our DFT code", "energy_above_hull_meV_per_atom": 51, "magnetic_order": "none"}, "run_times": {"this_property": ["Our DFT code, r²SCAN single point with Bader charges (8 atoms, 605 k-points): 29 s on 4 vCPUs (AMD EPYC)."]}}